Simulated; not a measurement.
{"formula": "LaBi4Fe5O15", "space_group": "P1", "property": "orbital make-up of the electronic states", "method": {"name": "r²SCAN+U (U = 2.5 eV on Fe), with Löwdin's projections of the states", "program": "our DFT code", "known_error": "In our tests on eleven compounds of Cr to Ni, VASP's U, which acts on other orbitals than our DFT code's, gave the d states 1 to 9 points more of the valence edge, in one made the lowest empty state another band's, and moved the d states' centre up by up to 0.4 eV and the anion's p down by up to 0.6 in the five where those were compared, while another choice of orbitals often changes a share by 10 to 60% of itself."}, "notes": ["Our DFT code projects the states on free atoms' orbitals, made orthogonal by Löwdin's method, and our own script averages over energy, so counts and shares are approximate.", "A shell's centre is the mean energy of the middle 80% of its filled states, over all its element's atoms, and its marks are the means around their 10% and 90% points. Its count includes its share of the bonds, so a formally empty shell has one too.", "What a shell has below the lowest energy that is counted, as in the 2s bands of N, O and F, is left out, so its count can be short.", "Energies are from the valence-band top, and states are counted down to −12 eV, or −17 for Bi 6s. A shell may have gaps between its marks, so its centre is a mean and needn't be a level. Weight in a distant band can pull a mark far out, and the centre too.", "The U lowers the filled states of the shell that it acts on and raises the empty ones, so these figures depend on its size.", "The shares of the highest filled and the lowest empty state are means over any states that are degenerate with them. Those within 0.3 eV can differ, since a flatter band nearby can outweigh that state.", "The rest of the states lies in shells that aren't named, such as most elements' outer s, or in no orbital, as between the atoms. Most metals' empty p shells aren't projected on, so their neighbours' counts and shares take in part of that weight.", "The d shell of La is wide enough to take in part of the neighbours' states, so its weight in the filled states can be too high.", "The f shell of La is empty in the free atom, so its count is mixed in from other states, and its weight in the filled states depends much on the projection.", "These states are calculated without spin–orbit coupling, which would split Bi 6p.", "The remaining notes are on the crystal's structure and ground state.", "In our tests on oxides, the gap in r²SCAN with a U missed measured ones by 0.5 eV on average, and was about as often too wide as too narrow.", "r²SCAN+U can choose the wrong magnetic order, or give one to a crystal that really has none."], "structure": {"cell": {"a": 5.581, "b": 5.618, "c": 23.054, "alpha": 83.11, "beta": 89.95, "gamma": 60.25}, "sites": [["La", "1a", -0.005, 0.0124, 0], ["La", "1a", 0.3921, 0.2178, 0.1974], ["Bi", "1a", 0.1249, 0.759, 0.3022], ["Bi", "1a", 0.2207, 0.555, 0.6015], ["Bi", "1a", 0.3164, 0.3595, 0.9023], ["Bi", "1a", 0.5235, 0.9552, 0.5014], ["Bi", "1a", 0.6234, 0.7539, 0.8025], ["Bi", "1a", 0.7186, 0.5631, 0.103], ["Bi", "1a", 0.822, 0.3551, 0.401], ["Bi", "1a", 0.9228, 0.1555, 0.7014], ["Fe", "1a", 0.0378, 0.9291, 0.1471], ["Fe", "1a", 0.1339, 0.7336, 0.4463], ["Fe", "1a", 0.2323, 0.5342, 0.7465], ["Fe", "1a", 0.3264, 0.348, 0.0456], ["Fe", "1a", 0.4329, 0.1308, 0.3456], ["Fe", "1a", 0.5328, 0.9335, 0.6465], ["Fe", "1a", 0.635, 0.7318, 0.9475], ["Fe", "1a", 0.7267, 0.5525, 0.2464], ["Fe", "1a", 0.8323, 0.3336, 0.5462], ["Fe", "1a", 0.9318, 0.133, 0.846], ["O", "1a", 0.0149, 0.5396, 0.9809], ["O", "1a", 0.0325, 0.3952, 0.3081], ["O", "1a", 0.0698, 0.4011, 0.8091], ["O", "1a", 0.1006, 0.6617, 0.0929], ["O", "1a", 0.1235, 0.1652, 0.0819], ["O", "1a", 0.1273, 0.8818, 0.7893], ["O", "1a", 0.2099, 0.1753, 0.5816], ["O", "1a", 0.2252, 0.005, 0.9096], ["O", "1a", 0.2711, -0.0004, 0.4087], ["O", "1a", 0.2895, 0.2821, 0.6895], ["O", "1a", 0.3118, 0.7756, 0.6814], ["O", "1a", 0.3273, 0.482, 0.3891], ["O", "1a", 0.4195, 0.7478, 0.1797], ["O", "1a", 0.4289, 0.5998, 0.5088], ["O", "1a", 0.4918, 0.8772, 0.2897], ["O", "1a", 0.4863, 0.5787, 0.0076], ["O", "1a", 0.5116, 0.3759, 0.2802], ["O", "1a", 0.5327, 0.0741, 0.99], ["O", "1a", 0.6102, 0.3757, 0.7818], ["O", "1a", 0.6351, 0.1952, 0.1079], ["O", "1a", 0.6704, 0.1995, 0.6088], ["O", "1a", 0.6933, 0.4761, 0.8905], ["O", "1a", 0.7216, 0.9702, 0.8832], ["O", "1a", 0.7266, 0.6815, 0.5895], ["O", "1a", 0.81, 0.9768, 0.3813], ["O", "1a", 0.8263, 0.8005, 0.7094], ["O", "1a", 0.8907, 0.082, 0.4892], ["O", "1a", 0.8968, 0.7751, 0.2086], ["O", "1a", 0.9136, 0.5759, 0.4815], ["O", "1a", 0.929, 0.2787, 0.1891]], "relaxed_in": "r²SCAN+U (U = 2.5 eV on Fe)", "starting_structure": "a calculated one from the Materials Project"}, "values": {"filled_shells": {"La 5d": {"electrons_per_atom": 1.1, "centre_eV": -3.07, "lower_mark_eV": -5.6, "upper_mark_eV": -1.4}, "La 4f": {"electrons_per_atom": 0.2, "centre_eV": -2.15, "lower_mark_eV": -4.6, "upper_mark_eV": -0.8}, "Bi 6s": {"electrons_per_atom": 1.8, "centre_eV": -8.4, "lower_mark_eV": -9.9, "upper_mark_eV": -1.0}, "Bi 6p": {"electrons_per_atom": 1.3, "centre_eV": -3.64, "lower_mark_eV": -5.7, "upper_mark_eV": -1.6}, "Fe 3d": {"electrons_per_atom": 5.7, "centre_eV": -5.51, "lower_mark_eV": -6.7, "upper_mark_eV": -1.5}, "O 2p": {"electrons_per_atom": 5.1, "centre_eV": -2.65, "lower_mark_eV": -5.6, "upper_mark_eV": -0.6}}, "shares_within_0.3_eV_of_the_valence_band_top_percent": {"O 2p": 79, "Fe 3d": 9, "Bi 6s": 8, "Bi 6p": 2, "the rest": 2}, "shares_within_0.3_eV_of_the_conduction_band_bottom_percent": {"Fe 3d": 87, "O 2p": 7, "Bi 6p": 4, "the rest": 2}, "shares_of_the_highest_filled_state_percent": {"O 2p": 81, "Fe 3d": 9, "Bi 6s": 7, "Bi 6p": 1, "the rest": 2}, "shares_of_the_lowest_empty_state_percent": {"Fe 3d": 75, "Bi 6p": 13, "O 2p": 8, "the rest": 3}}, "ground_state": {"method": "r²SCAN+U", "program": "our DFT code", "energy_above_hull_meV_per_atom": 9, "magnetic_order": "ferrimagnetic"}, "notes_on_the_results": {"notes": ["The remaining notes are on the crystal's structure and ground state.", "Its opposed Fe moments are equal, as in an antiferromagnet, and it counts as ferrimagnetic only because no symmetry relates their sites."]}, "run_times": {"this_property": ["Our DFT code, r²SCAN+U single point with density of states (50 atoms, 75 k-points, 432-point k-mesh for the density of states, spin-polarised): 58 min on 16 vCPUs (Intel Xeon)."]}}